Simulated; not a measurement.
{"formula": "LaCuF5", "space_group": "C2/c", "property": "magnetic ground state among collinear orders", "method": {"name": "r²SCAN", "program": "dft", "known_error": "On insulators without a U in our tests, it told rightly whether a magnet has a net moment or is an antiferromagnet in 124 of 135, missed measured ordered moments by 0.4 μB on average, and gave an order to 9 of 22 that really have none. Its competing phases and elements may have used any of our builds. Put on one zero, their energies agreed within 0.13 meV per atom in nine of ten, but about one magnetic run in fifty ended in another state."}, "notes": ["The moments are spins alone, and a site's is that within a sphere whose radius is about 0.4 of its atom's shortest bond.", "A label such as F3 counts that element's sites, in the structure's order."], "caution": "Some of these results are doubtful; see the notes after them.", "values": {"magnetic_order": "antiferromagnetic", "kind_of_order_is_decided_in_this_method": true, "net_moment_μB_per_formula_unit": 0.0, "site_moments_μB": {"Cu": [0.77, -0.77], "F3": [0.05, -0.05]}, "list_of_orders": [{"order": "spins opposed in all of the Cu–Cu pairs at 3.90 Å, all at 5.76 Å and none at 5.78 Å", "energy_meV_per_magnetic_atom": -6.8}, {"order": "the ground state's order (spins opposed in all of the Cu–Cu pairs at 3.90 Å, none at 5.76 Å and all at 5.78 Å)", "energy_meV_per_magnetic_atom": -6.8}, {"order": "spins opposed in all of the Cu–Cu pairs at 3.90 Å, half at 5.76 Å and half at 5.78 Å", "energy_meV_per_magnetic_atom": -5.8}, {"order": "spins opposed in half of the Cu–Cu pairs at 3.90 Å, none at 5.76 Å and half at 5.78 Å", "energy_meV_per_magnetic_atom": -3.4}, {"order": "parallel spins", "energy_meV_per_magnetic_atom": 0}]}, "structure": {"cell": {"a": 9.134, "b": 7.031, "c": 7.74, "beta": 114.53}, "sites": [["La", "4e", 0, 0.4384, 0.25], ["Cu", "4a", 0, 0, 0], ["F", "4e", 0, 0.0898, 0.25], ["F", "8f", 0.0185, 0.3141, 0.9684], ["F", "8f", 0.2219, 0.0335, 0.6158]], "relaxed_in": "r²SCAN", "starting_structure": "a calculated one from the Alexandria database"}, "ground_state": {"method": "r²SCAN", "program": "dft", "energy_above_hull_meV_per_atom": 106}, "notes_on_the_results": {"notes": ["By their coarse meshes of k-points, the list's energies can be several meV off.", "Spins are opposed in all of the Cu–Cu pairs at 3.87 Å. The spins form alternating (001) layers, 3.5 Å apart. The pairs that F bridges at over 140° are Cu–F–Cu at 3.87 Å (144°), all opposed.", "This is the lowest state found from nine collinear starts. The list's distances and energies, per Cu, are from rougher runs with fewer k-points, on the structure relaxed from parallel spins. With the two compared states relaxed and with the full k-points, this state lies 8.1 meV per Cu below parallel spins. The list leaves out further states, from −3.4 up.", "Without a U, the gap in r²SCAN of a compound with moments on an open d shell can be several times too narrow."]}}